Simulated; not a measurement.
{"conductor": "Al3Sc (L12)", "space_group": "Pm-3m (221)", "shape": "a free-standing wire along [110]", "atoms_in_the_bare_cut's_repeat": "Al4Sc2", "nominal_diameter_nm_at_r²SCAN's_lattice": 0.47, "series": ["The wires of Al3Sc (L12) along [110]"], "about": "The ballistic conductance counts the channels that are open along the current, with the atoms at rest. It's the most that this perfect periodic structure could pass, with ideal contacts, and isn't a resistivity: a real line conducts far less once it's longer than a mean free path, and roughness can scatter its surface's states most.", "method": "Plane-wave PAW DFT in VASP, in r²SCAN, PBEsol and RPBE, at 450 eV, with the datasets Al and Sc_sv, about 11 Å of vacuum and no dipole correction. The structure is r²SCAN's, and in PBEsol and RPBE it's scaled evenly to that method's own bulk volume, without being relaxed again. The self-consistent run, which gives the work function, has a Gaussian smearing of 0.06 eV, and k-points that span 60 Å or more. In its fixed potential we took the bands and their slopes at 47 k-points in r²SCAN, on a mesh that is 5 times as fine near the Fermi level. Our own script then continued each level linearly across its cell of that mesh, found the chemical potential at 300 K, and averaged the number of open channels over the electrons' energies. The bulk's values are calculated likewise, along the same direction. The nominal diameter and cross-section are those of a cylinder that holds the conductor's atoms at the bulk's mean volume for an atom. The excess energy is at 0 K, over as much of the bulk crystal as its atoms make, with the rest as Sc metal. That is a lower bound, as the conductor may form a richer compound before it can stand beside that element. 1 fΩ m² is 10⁻¹⁵ Ω m², and one quantum is 77.5 µS.", "structure_found_by": "Of the round cuts of about this diameter through the crystal, we took the one that breaks the fewest bonds for its girth and keeps near the formula, by a count of bonds and not by DFT. It keeps r²SCAN's bulk lattice along its axis, in the shortest repeat. PBEsol relaxed all its atoms, both as cut and from a shaken start with no symmetry. The shaken one ended no lower, to within 4 meV, so r²SCAN then relaxed the other. Longer repeats and other packings weren't searched, so it needn't be the lowest form, and a real wire might reconstruct or break up. r²SCAN's relaxation has 0.1 eV of smearing, and k-points that span 40 Å or more. With those it also tried a start with parallel moments and one with mixed signs. No moment of 0.1 μB stayed that lowers the cell by 3 meV, so the final runs start with no spin. r²SCAN was also searched again with its final run's settings, from parallel and mixed moments, and the lowest settled state is taken if it's over 3 meV lower, in that method alone and with no further relaxation.", "tests": "Our sums gave free electrons' exact conductance within 1% in one, two and three dimensions, but they can miscount at a node or a small gap, usually upwards, unless the mesh there is very fine. Several metals' bulk conductances are within about 1% of those that a second code, our DFT code, gave by another method, and CoSi's and CuAl2's within 3%. A finer mesh moved most tested bulks' by at most about 1%. In six wires, of Cu, Ru, Mo, NiAl, CoSi and NbAs, a cutoff of 600 eV, 5 Å more vacuum or denser k-points in the self-consistent run moved r²SCAN's conductance by at most 1.3%, its excess energy by 0.2% and its work function by 0.09 eV (2%). Two other settings matter more. ", "lab_check": "The conductance hasn't been checked against measurements. The work functions missed our check, on 24 clean faces of ten elements, in films of 1.5 nm or more, against Derry, Kern and Worth's recommended values (as arXiv:1902.07811 quotes them). On average r²SCAN's were 0.28 eV (5.9%) off, PBEsol's 0.20 eV (4.2%) and RPBE's 0.41 eV (8.7%), mostly too low, where our mark was 5%. Their changes between faces were 38 to 43% off, against a mark of 35%, though about 89% had the right sign.", "results": {"r²SCAN": {"ballistic_conductance_along": {"[110]": {"in_quanta_of_2e2_over_h": 2.1, "per_area_of_the_cross_section_per_fOhm_m2": 0.918, "the_bulk's_per_fOhm_m2": 0.571, "over_the_bulk's": 1.61, "quanta_with_the_chemical_potential_shifted_by_eV": {"-0.2": 1.97, "-0.1": 2.0, "+0.1": 2.82, "+0.2": 2.56}, "conductivity_over_the_bulk's_if_all_states_had_one_lifetime": 0.793}}, "the_bulk's_density_of_states": 0.291, "work_function_eV": 3.69, "excess_energy_eV_per_atom": 1.437, "excess_energy_per_nominal_surface_J_m2": 1.6}, "PBEsol": {"lengths_scaled_by": 0.9967, "ballistic_conductance_along": {"[110]": {"in_quanta_of_2e2_over_h": 2.28, "per_area_of_the_cross_section_per_fOhm_m2": 1.0, "the_bulk's_per_fOhm_m2": 0.576, "over_the_bulk's": 1.74, "quanta_with_the_chemical_potential_shifted_by_eV": {"-0.2": 1.96, "-0.1": 2.0, "+0.1": 2.92, "+0.2": 2.4}, "conductivity_over_the_bulk's_if_all_states_had_one_lifetime": 0.817}}, "density_of_states_at_the_chemical_potential_per_eV_and_atom_of_the_conductor": 0.852, "the_bulk's_density_of_states": 0.31, "work_function_eV": 3.72, "excess_energy_eV_per_atom": 1.493, "excess_energy_per_nominal_surface_J_m2": 1.68}, "RPBE": {"lengths_scaled_by": 1.0122, "ballistic_conductance_along": {"[110]": {"in_quanta_of_2e2_over_h": 2.26, "per_area_of_the_cross_section_per_fOhm_m2": 0.966, "the_bulk's_per_fOhm_m2": 0.562, "over_the_bulk's": 1.72, "quanta_with_the_chemical_potential_shifted_by_eV": {"-0.2": 1.96, "-0.1": 2.0, "+0.1": 2.91, "+0.2": 2.32}, "conductivity_over_the_bulk's_if_all_states_had_one_lifetime": 0.816}}, "density_of_states_at_the_chemical_potential_per_eV_and_atom_of_the_conductor": 0.866, "the_bulk's_density_of_states": 0.328, "work_function_eV": 3.61, "excess_energy_eV_per_atom": 1.248, "excess_energy_per_nominal_surface_J_m2": 1.36}}, "agreement_on_the_conductance_per_area": {"[110]": {"range_across_methods_as_percent_of_their_mean": 9, "it_is": "above the bulk's in every method"}}, "inside_the_wire": {"about": "In r²SCAN. The shares of the conductance along [110] weigh each state by its projections on the atoms' spheres, which favour d orbitals.", "a_bond_joins_atoms_of_the_ideal_cut_within_A": 3.47, "percent_of_the_bulk's_bonds_lost": 56, "mean_change_in_a_bond's_length_percent": -2.4, "widest_distance_across_between_nuclei_A": 3.3, "percent_of_atoms_that_lost_a_bond": 100, "percent_of_the_conductance_on_those": 100}, "structure_in_r²SCAN": {"repeat_A": [[5.7793, 0.0, 0.0]], "currents'_directions": {"[110]": [1.0, 0.0, 0.0]}, "atoms_A": [["Sc", 0.0, 2.291, 5.311], ["Al", 2.89, 1.911, 5.831], ["Al", 4.335, 3.55, 7.305], ["Al", 1.444, 3.55, 7.305], ["Sc", 2.89, 4.81, 5.309], ["Al", 0.0, 5.188, 5.831]]}, "run_times": ["r²SCAN relaxation of a bulk crystal, in VASP, 3 runs (2 to 4 atoms): 21 to 117 s each on 16 vCPUs (AMD EPYC).", "r²SCAN bands of a bulk crystal, in VASP (4 atoms): 249 s on 32 vCPUs (Intel Xeon).", "PBEsol relaxation of a bulk crystal, in VASP, 4 runs (2 to 4 atoms): 11 to 30 s each on 16 vCPUs (AMD EPYC).", "PBEsol bands of a bulk crystal, in VASP (4 atoms): 132 s on 32 vCPUs (AMD EPYC).", "RPBE relaxation of a bulk crystal, in VASP, 4 runs (2 to 4 atoms): 11 to 34 s each on 16 vCPUs (AMD EPYC, Intel Xeon).", "RPBE bands of a bulk crystal, in VASP (4 atoms): 50 s on 32 vCPUs (AMD EPYC).", "PBEsol relaxation of a wire, in VASP, 2 runs (6 atoms): 56 to 558 s each on 16 vCPUs (AMD EPYC).", "r²SCAN relaxation of a wire, in VASP (6 atoms): 124 s on 16 vCPUs (Intel Xeon).", "r²SCAN single point of a wire, in VASP, 4 runs (6 atoms): 96 to 914 s each on 16 vCPUs (AMD EPYC, Intel Xeon).", "r²SCAN bands of a wire, in VASP (6 atoms): 211 s on 16 vCPUs (AMD EPYC).", "r²SCAN single point of a bulk crystal, in VASP, 2 runs (2 to 4 atoms): 49 to 244 s each on 16 vCPUs (AMD EPYC, Intel Xeon).", "PBEsol bands of a wire, in VASP (6 atoms): 94 s on 16 vCPUs (AMD EPYC).", "PBEsol single point of a bulk crystal, in VASP, 2 runs (2 to 4 atoms): 17 to 46 s each on 16 vCPUs (AMD EPYC, Intel Xeon).", "RPBE bands of a wire, in VASP (6 atoms): 165 s on 16 vCPUs (AMD EPYC).", "RPBE single point of a bulk crystal, in VASP, 2 runs (2 to 4 atoms): 18 to 81 s each on 16 vCPUs (AMD EPYC)."]}